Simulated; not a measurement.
{"formula": "LaCuI", "space_group": "P-3m1", "property": "electric field gradients and quadrupole couplings", "method": {"name": "r²SCAN+rVV10", "program": "dft", "known_error": "In our tests on 74 crystals, 83 quadrupole couplings of various elements lay typically 10% from the measured ones, and within 25% four times in five, though small ones can be far off."}, "notes": ["The gradients are for atoms at rest. Vzz is the tensor's principal value of largest size. A coupling is the size of eQVzz/h, for the isotope's tabulated quadrupole moment Q (Stone, IAEA, INDC(NDS)-0833, 2021).", "Spin–orbit coupling is left out, which can move the gradients at and beside I. In our tests it moved some heavy elements' by next to nothing, and Bi's in Bi₂Se₃ by over half.", "The remaining notes are on the crystal's structure and ground state.", "r²SCAN binds monovalent Cu in halides too weakly against divalent Cu and the metal, by 0.3 to 0.5 eV for each Cu atom in our tests against measurement. So it makes the real CuCl, CuBr and CuI unstable, and halides with less Cu too stable."], "caution": "Some of these results are doubtful; see the notes after them.", "structure": {"cell": {"a": 4.223, "c": 11.838}, "sites": [["La", "2c", 0, 0, 0.1682], ["Cu", "2d", "1/3", "2/3", 0.0022], ["I", "2d", "1/3", "2/3", 0.6438]], "relaxed_in": "r²SCAN+rVV10", "starting_structure": "a calculated one from the Alexandria database"}, "values": {"sites": {"La": {"Vzz_1e21_V_per_m2": -9.99, "asymmetry": 0.0, "isotope": "139La", "quadrupole_coupling_size_MHz": 49.8, "highest_NQR_line_MHz": 10.7}, "Cu": {"Vzz_1e21_V_per_m2": 3.84, "asymmetry": 0.0, "Vzz_axis": "along c", "isotope": "63Cu", "quadrupole_coupling_size_MHz": 20.4, "highest_NQR_line_MHz": 10.2}, "I": {"Vzz_1e21_V_per_m2": 3.5, "asymmetry": 0.0, "isotope": "127I", "quadrupole_coupling_size_MHz": 58.2, "highest_NQR_line_MHz": 17.5}}}, "ground_state": {"method": "r²SCAN+rVV10", "program": "dft", "energy_above_hull_meV_per_atom": 33, "magnetic_order": "none"}, "notes_on_the_results": {"notes": ["At Cu, a coarser mesh of k-points changes the gradient by 5%.", "By Löwdin's projections, Cu's d orbitals hold 9.71 electrons, and dxy + dx²−y² − (dxz + dyz)/2 − dz² is +0.01, with z along the axis of Vzz. These counts move charge from anions to cations, so they compare only between sites with like neighbours, and to about 0.03 electron. A positive imbalance makes Vzz more positive, but uneven p orbitals, which aren't counted, often outweigh it.", "At La and I, a coarser mesh of k-points may change the gradient by up to a quarter, or by 0.04 × 10²¹ V/m² where it is small."]}, "run_times": {"this_property": ["r²SCAN+rVV10 single point with electric field gradients, 2 runs (6 atoms): 8 s (2,541 k-points) and 12 s (1,125 k-points) on 16 vCPUs.", "r²SCAN+rVV10 single point (6 atoms, 576 k-points): 38 s on 4 vCPUs (Intel Xeon).", "Together these used 7.9 vCPU-minutes."]}}